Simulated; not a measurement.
{"formula": "InAlSe3", "space_group": "Cmc2_1", "property": "Pockels effect", "method": {"name": "r²SCAN perturbation theory for χ⁽²⁾, the Raman tensors and the Born charges, and r²SCAN+rVV10 finite displacements for the vibrations at Γ, in a clamped cell at 0 K and at low optical frequency", "program": "The DFT code, with our own scripts for combining those by Veithen, Gonze and Ghosez's formula", "known_error": "In our tests on ten bulk crystals with gaps over 1.5 eV in r²SCAN, a main entry was typically 16% from the measured one and 0.6 to 1.3 times it, but three or four times off against films of AlN and GaN, and other entries were rougher."}, "notes": ["r is in Voigt's notation, with x, y and z along a, b and c. Symmetry gives the entries that aren't listed, and all change sign in the inverted crystal.", "Each largest value is over all polarisations of the light and directions of the field. The field's sense, which isn't given, is the one that makes r positive, and its parts' signs follow that.", "A field E changes the refractive index n by −n³rE/2.", "The remaining notes are on the crystal's structure and ground state.", "The gap in r²SCAN+rVV10 is typically 20 to 30% too narrow, by our tests."], "structure": {"cell": {"a": 3.927, "b": 20.327, "c": 6.438}, "sites": [["In", "4a", 0, 0.1652, 0], ["Al", "4a", 0, 0.3828, 0.0633], ["Se", "4a", 0, 0.0638, 0.7053], ["Se", "4a", 0, 0.2784, 0.2465], ["Se", "4a", 0, 0.3973, 0.6995]], "relaxed_in": "r²SCAN+rVV10", "starting_structure": "a calculated one from the Alexandria database"}, "values": {"largest_r_pm_per_V": 3.66, "largest_n3r_pm_per_V": 50.8, "largest_n3r_over_the_permittivity_along_the_field_pm_per_V": 3.92, "of_the_largest_r": {"light_polarised": "along b", "field": "along c", "electrons_part_pm_per_V": 1.36, "ions_part_pm_per_V": 2.3, "clamped_permittivity_along_the_field": 14.1, "vibrations_that_give_most": [{"frequency_cm-1": 90, "part_pm_per_V": 4.54, "kinetic_energy": "72% on Se and 24% on In"}, {"frequency_cm-1": 81, "part_pm_per_V": -2.06, "kinetic_energy": "56% on In and 43% on Se"}, {"frequency_cm-1": 186, "part_pm_per_V": 1.45, "kinetic_energy": "86% on Se and 12% on In"}]}, "of_the_largest_n3r_over_the_permittivity": {"light_polarised": "at θ = 55° from z and φ = 90° from x", "field": "at θ = 50° from z and φ = 90° from x", "refractive_index": 2.488, "r_pm_per_V": 2.6, "electrons_part_pm_per_V": 1.57, "ions_part_pm_per_V": 1.04, "clamped_permittivity_along_the_field": 10.2, "vibrations_that_give_most": [{"frequency_cm-1": 90, "part_pm_per_V": 2.05, "kinetic_energy": "72% on Se and 24% on In"}, {"frequency_cm-1": 81, "part_pm_per_V": -0.94, "kinetic_energy": "56% on In and 43% on Se"}]}, "r_pm_per_V": {"r23": -3.66, "r33": -1.44, "r13": -1.13, "r42": -1.02, "r51": 0.21}, "electrons_parts_pm_per_V": {"r23": -1.36, "r33": -0.93, "r13": -0.48, "r42": -1.09, "r51": -0.48}, "ions_parts_pm_per_V": {"r23": -2.3, "r33": -0.5, "r13": -0.64, "r42": 0.07, "r51": 0.69}, "refractive_indices_for_light_polarised": {"along a": 2.679, "along b": 2.403, "along c": 2.689}}, "ground_state": {"method": "r²SCAN+rVV10", "program": "dft", "energy_above_hull_meV_per_atom": 8, "magnetic_order": "none"}, "notes_on_the_results": {"notes": ["The electrons' response keeps r²SCAN's own gap, which is about 1.7 eV on its k-mesh, though a mesh can miss the band edges. The cell is clamped, as above its acoustic resonances, so the part that a piezoelectric strain adds is left out.", "The product n³r is largest for about the same light and field as r.", "The remaining notes are on the crystal's structure and ground state.", "The crystal lies 8 meV per atom above another structure of this formula, one from the Materials Project in space group P6_1."]}, "run_times": {"this_property": ["r²SCAN DFPT Raman tensors and χ⁽²⁾ with their ground state (10 atoms, 36 k-points, 576-point k-mesh for the density and further k-points of its own for the field's response): 18 min on 16 vCPUs (Intel Xeon).", "r²SCAN+rVV10 finite-difference Γ-point phonons with their ground state (10 atoms, 60 k-points): 48 s on 16 vCPUs (AMD EPYC).", "r²SCAN DFPT permittivity and Born charges with their ground state (10 atoms, 60 k-points, further k-points of its own for the field's response): 41 s on 16 vCPUs (AMD EPYC).", "Together these used 5.1 vCPU-hours."]}}